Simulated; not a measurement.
{"formula": "Sr4CaSi3", "space_group": "I4/mcm", "property": "relaxed structure and formation energy", "method": {"name": "r²SCAN", "program": "dft", "known_error": "On alloys and other crystals with few anions or none in our tests, it missed measured formation enthalpies by 0.05 eV per atom and volumes by 1.5% on average. Its competing phases and elements may have used any of our builds. Put on one zero, their energies agreed within 0.13 meV per atom in nine of ten, but about one magnetic run in fifty ended in another state."}, "notes": ["A learned potential took the relaxation's first steps, and DFT finished it. No distortion of lower symmetry was looked for, except any that an order of spins or orbitals brings, so the crystal may be unstable against one.", "The hull is built from a list of measured and predicted phases of these elements, in the same method. Most of those were relaxed by a learned potential and then loosely by DFT, which in a few left the potential's cell as it was.", "A label such as Si1 counts that element's sites, in the structure's order.", "The formation energy is relative to fcc Sr (ferromagnetic in r²SCAN, unlike the real metal; the moments lower that metal by about 8 meV per Sr atom), fcc Ca and diamond Si.", "Our list of phases has no other structure of this formula, so none was compared.", "The relaxed crystal is itself among the listed phases, one from the Materials Project."], "caution": "Some of these results are doubtful; see the notes after them.", "values": {"formation_energy_eV_per_atom": -0.506, "energy_above_hull_meV_per_atom": 10, "cohesive_energy_eV_per_atom": 3.41, "band_gap_eV": 0.0, "states_at_fermi_level_per_eV_per_atom": 0.15, "unenhanced_sommerfeld_coefficient_mJ_per_K2_per_mol_of_atoms": 0.35, "density_g_per_cm3": 3.14, "volume_Å3_per_atom": 31.38, "magnetic_order": "none", "dimensions_of_bonding": 3, "is_polar": false, "nearest_neighbours_Å": {"Si–Si": 2.48, "Sr–Si": 3.21, "Ca–Si": 3.22}, "neighbours": {"Sr": "5 Si (1 at 3.21, 2 at 3.25 and 2 at 3.41 Å), 2 Ca at 3.65 Å and 6 Sr (1 at 3.86, 1 at 4.09 and 4 at 4.12 Å)", "Ca": "4 Si at 3.22 Å and 8 Sr at 3.65 Å", "Si1": "8 Sr at 3.41 Å", "Si2": "1 Si at 2.48 Å, 6 Sr (2 at 3.21 and 4 at 3.25 Å) and 2 Ca at 3.22 Å"}, "lowest_mixture_of_other_formulas": [{"formula": "Sr2Si", "space_group": "Pnma", "share_of_atoms": 0.375, "formation_energy_eV_per_atom": -0.463, "structure_is_from": "the Materials Project"}, {"formula": "SrCaSi", "space_group": "Pnma", "share_of_atoms": 0.375, "formation_energy_eV_per_atom": -0.547, "structure_is_from": "the Materials Project"}, {"formula": "SrSi", "space_group": "Cmcm", "share_of_atoms": 0.25, "formation_energy_eV_per_atom": -0.547, "structure_is_from": "the Materials Project"}], "energy_above_that_mixture_meV_per_atom": 10}, "structure": {"cell": {"a": 7.945, "c": 15.907}, "sites": [["Sr", "16l", 0.1821, 0.6821, 0.1384], ["Ca", "4c", 0, 0, 0], ["Si", "4a", 0, 0, 0.25], ["Si", "8h", 0.3899, 0.8899, 0]], "relaxed_in": "r²SCAN", "before_relaxation": {"source": "a calculated one from the Materials Project", "space_group": "I4/mcm", "cell": {"a": 7.936, "c": 15.978}, "sites": [["Sr", "16l", 0.1804, 0.6804, 0.1399], ["Ca", "4c", 0, 0, 0], ["Si", "4a", 0, 0, 0.25], ["Si", "8h", 0.3894, 0.8894, 0]]}}, "notes_on_the_results": {"notes": ["The states at the Fermi level are averaged over about 0.1 eV. Its bands overlap so little that this average may be what gives it most of them, so they and the Sommerfeld coefficient are only rough.", "No moments survive from a start with parallel spins.", "Any gap is under 0.05 eV, as the valence and conduction bands touch or nearly do.", "Its bands, in r²SCAN, touch or overlap only slightly, and that functional can close a real gap."]}, "run_times": {"relaxation_and_ground_state": ["The learned potential PET-MAD, first guess at the structure, which DFT may not use (16 atoms): 13 s on 4 vCPUs (Intel Xeon).", "r²SCAN single point, 2 runs (16 atoms): 9 s (16 k-points, spin-polarised) and 83 s (200 k-points) on 4 vCPUs (AMD EPYC).", "r²SCAN single point, 2 runs (16 atoms, 75 k-points, light settings): 3 s and 7 s (spin-polarised) on 16 vCPUs (AMD EPYC).", "r²SCAN relaxation (16 atoms, 75 k-points, 4 steps): 23 s on 4 vCPUs (Intel Xeon 6975P-C).", "r²SCAN single point with band energies (16 atoms, 5×5×5 k-mesh, bands at 61 k-points): 45 s on 4 vCPUs (Intel Xeon Platinum 8259CL).", "r²SCAN single point with band energies (16 atoms, 5×5×5 k-mesh, bands at 154 k-points): 3 s on one H100 GPU.", "r²SCAN single point with band energies (16 atoms, 5×5×5 k-mesh, bands at 7 k-points): 9 s on 16 vCPUs (AMD EPYC).", "Together these used 17 vCPU-minutes and 3 s of an H100."]}}